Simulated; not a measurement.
{"formula": "IrSbS", "space_group": "P2_13", "property": "refractive index and optical absorption", "method": {"name": "r²SCAN by independent particles, moved to HSE06's gap, without excitons, local fields, phonons or spin–orbit coupling", "program": "dft", "known_error": "In our tests on 54 crystals with direct gaps over 1.2 eV, it missed the refractive index measured below the gap by 3% on average, while Abbe numbers were about a quarter too high, and absorption near the edge was often only half the measured."}, "notes": ["If p, d or f levels of Ir and Sb form a band edge, spin–orbit coupling mixes them, which can brighten a weak or forbidden transition, though not one that parity forbids.", "The onsets share the error of HSE06's gap. In our tests on nine compounds of Pd, Pt or Ir without moments, none an oxide, fluoride or chloride, HSE06 missed the measured gap by 0.3 eV on average, either way.", "Coordinates of k are in the reciprocal axes of the conventional cell.", "The remaining notes are on the crystal's structure and ground state.", "The gap in r²SCAN is typically 20 to 30% too narrow, by our tests.", "With spin–orbit coupling a gap in r²SCAN is usually too narrow, so it needn't be nearer the real one than the gap without."], "caution": "Some of these results are doubtful; see the notes after them.", "structure": {"cell": {"a": 6.073}, "sites": [["Ir", "4a", 0.0118, 0.0118, 0.0118], ["Sb", "4a", 0.3779, 0.3779, 0.3779], ["S", "4a", 0.6165, 0.6165, 0.6165]], "relaxed_in": "r²SCAN", "starting_structure": "a calculated one from the Materials Project"}, "values": {"refractive_index_at_long_wavelengths": 3.65, "electronic_permittivity": 13.3, "refractive_index_at_589_nm": 4.26, "abbe_number": null, "onset_of_direct_absorption_at_1_per_μm_eV": 2.33, "onset_above_band_gap_eV": 0.12, "onset_of_direct_absorption_at_10_per_μm_eV": 2.51, "direct_absorption_at_589_nm_per_μm": 0, "efficiency_of_an_ideal_solar_cell_0.5_μm_thick_by_direct_absorption_percent": 14.7}, "ground_state": {"method": "r²SCAN", "program": "dft", "energy_above_hull_meV_per_atom": 0, "magnetic_order": "none"}, "notes_on_the_results": {"notes": ["Every transition is moved up by 0.47 eV, which makes the least direct gap 2.32 eV, as in HSE06. The band gap in HSE06 is 2.21 eV, and without phonons nothing is absorbed between the two.", "The transition across r²SCAN's least direct gap, at a point near k = (0.33, 0, 0.3), is weak: its Kane energy 2|p|²/m is 0.33 eV, as a mean over polarisations. The first transition at that point whose mean Kane energy is 1 eV or more lies 1.08 eV higher.", "Up to 9 eV, the mean ε₂, smoothed, has peaks of 19 at 3.3 eV and 17 at 5.5 eV.", "The index rises by 0.6907 from 656 to 486 nm, for an Abbe number of 4.7, which doesn't count, since the crystal absorbs at or near those wavelengths.", "Sunlight (AM1.5G) offers 10.5 mA/cm² above the band gap of 2.21 eV, of which a film 500 nm thick on a mirror, with no reflection at its front, absorbs 8.4. With only the radiative loss of a perfect absorber with that gap, a film's efficiency would be 14.7%.", "Spin–orbit coupling, which is left out, narrows the least direct gap by 0.14 eV, and may move the onsets by as much."]}, "run_times": {"this_property": ["HSE06 single point with band energies (12 atoms, 54 k-points, bands at 4 k-points): 88 s on 16 vCPUs (AMD EPYC).", "r²SCAN single point with independent-particle optics, 2 runs (12 atoms, 5×5×5 k-mesh): 12 s (1 k-point for the optics, 40 empty bands) and 2.4 min (65 empty bands) on 4 vCPUs (AMD EPYC).", "Together these used 34 vCPU-minutes."]}}